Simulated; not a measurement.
{"property": "core-level binding energies and their shifts (XPS)", "surface": "bare monoclinic HfO₂(-111)", "species": "Sn(NMe2)4 (tetrakis(dimethylamido)tin), adsorbed whole. 2 of its N are each bonded to 1 Hf of the surface; its Sn is bonded to 2 O of the surface.", "structure_from": "r²SCAN+rVV10 in our DFT code relaxed it, after a search with a learned potential. It's the lowest structure found in which the adsorbate stays whole, and its reactions, which may lead lower, weren't searched for. In that functional it lies at -3.48 eV from the clean slab and the free adsorbate.", "series": ["Core levels after adsorption of the compounds M(NMe2)4 on bare monoclinic HfO₂(-111), changing the central atom M", "Core levels after adsorption of Sn(NMe2)4 on bare oxides, changing the oxide", "Core levels after adsorption of Sn(NMe2)4 on monoclinic HfO₂(-111), changing how the surface is ended"], "slab": "The slab was cut from the bulk crystal, with 3 trilayers, of which the lowest is held. Its back is bare and relaxed. Here its cell has 72 O, 36 Hf, Sn, 8 C, 4 N and 24 H in all, on 1.31 nm², which makes 0.76 of the added species per nm².", "definition": "A binding energy is the energy that takes one electron out of that atom's core shell, with the other electrons relaxed and the nuclei held, as in the main line of an X-ray photoelectron spectrum (XPS). It counts from the clean face's vacuum level, with the substrate's own lines held where they are on the clean face, as spectra are aligned in practice. A measured spectrum counts from the sample's Fermi level, and so lies several eV lower, so it's the distances between the lines here, the substrate's included, that compare with one. A shift is this line less the other, so that a positive one is a higher binding energy. Its initial-state part is the change in the depth of the shell's Kohn–Sham level without a hole, and its final-state part is the rest, which is negative where the hole is better screened. Satellites, multiplets and vibrations are left out.", "method": "Plane-wave PAW DFT in VASP 6.6.1, in r²SCAN, HSE06 and PBEsol, all on that one structure, with a cutoff of 450 eV, real-space projectors, Gaussian smearing of 0.05 eV, the Γ point, and the Coulomb kernel cut off across the vacuum. The PAW files are O, Hf_sv_GW, Sn_d, C, N_GW and H. Each energy is the difference of two self-consistent total energies, with and without the hole (ΔSCF). The hole is spherical and has no spin, and the rest of the core is frozen. The runs have no spin. The electron leaves the slab. Our own classical correction turns the thin slab, with a hole in every cell, into a thick solid with one hole. It treats the hole as a charge in a layered dielectric (after Komsa and Pasquarello, Phys. Rev. Lett. 110, 095505, 2013), whose permittivity is the slab's own answer to a field in r²SCAN. With a hole the bands' fillings are held, with few or no empty bands, so VASP's warnings of too few bands and of their order are expected. The energy is minimised until a step gains under 3 meV, or for at most 16 steps (twice, if those still gain over 30), in PBEsol from the ground state's orbitals, and then in each other functional from the last one's. That aims at the state which grows out of the ground state, though where the hole pulls an empty level down, electrons can drift into it. Charges are Bader's, from critic2, and count the hole's own. They're only a rough guide to a shift, since a hole makes its atom's basin swell, and the border between two atoms of one element moves easily. So a species' gain of Bader electrons overstates what the hole draws from the slab, most of all where its atom is bonded to the surface. A bond here is a distance within about 0.4 Å of the sum of two covalent radii.", "scale": "The calculation gives only differences, so each functional is made to match one measured line of each element, which no shift depends on: Sn 3d5/2 at 484.9 eV from the Fermi level in white tin (as given by the X-Ray Data Booklet), with HSE06 made to match r²SCAN on SnMe4 gas instead; N 1s at 405.52 eV in NH3 gas (as given by Jana and Herbert, 2023); C 1s at 290.84 eV in CH4 gas (as given by Wang and Chong, 2025); Hf 4f7/2 at 14.2 eV from the Fermi level in hafnium (as given by the X-Ray Data Booklet), with HSE06 made to match r²SCAN on HfCl4 gas instead; O 1s at 539.9 eV in H2O gas (as given by Ozaki et al., 2016). ", "known_errors": "Our lab check was on OH, water and small molecules on oxides, half of them on TiO₂. r²SCAN missed 14 measured shifts between two lines of one element in one sample by 0.30 eV on average, or 11% of their mean size (HSE06 by 0.31 eV and PBEsol by 0.29 eV), and by 1.1 at most, and had the right sign in 14 of the 14 of 0.2 eV or more. It missed 4 distances between lines of unlike elements by 0.34 eV on average, or 0.16% (HSE06 by 0.26 eV and PBEsol by 0.53 eV), and by 0.5 at most. That met our own marks. It had no case like this one, with such a species on this sort of substrate, so these values' errors may be larger. A transition metal's own line in a compound is less sure: r²SCAN missed 6 measured shifts of Ti, Cr, Fe and Co between gases by 0.45 eV on average, or 18% (HSE06 by 0.30 eV). The scale of Sn and Hf is set in a metallic crystal, and carries over to other materials less well. On such scales r²SCAN's binding energies of gases were off from measurements by -0.1 to +0.1 eV for Sn, -1.2 to -0.3 eV for Ti, -1.1 to -0.3 eV for Cr, +0.3 to +0.4 eV for Fe and +0.2 to +0.9 eV for Co (at most 0.3%), and no other element was tested. A distance between such a line and another element's has that error too, and shifts between like compounds should be surer. On the molecules by which we chose the PAW files, r²SCAN's shifts differed on average from those of all-electron PySCF, whose whole core relaxes, by 0.03 eV for Sn (1%; 5 molecules; 0.17 eV in the final-state part alone), 0.04 eV for N (1%; 8 molecules; 0.02 eV in the final-state part alone), 0.05 eV for C (1%; 10 molecules; 0.03 eV in the final-state part alone), 0.04 eV for Hf (2%; 3 molecules; 0.25 eV in the final-state part alone) and 0.03 eV for O (2%; 8 molecules; 0.05 eV in the final-state part alone). In tests on a few insulators and semiconductors, a line moved by 0.03 eV on average and 0.16 at most with the holes twice as far apart, at the same coverage (21 holes, in PBEsol); by 0.03 eV on average and 0.10 at most with a thicker slab (9 holes, in PBEsol); by 0.01 eV on average and 0.08 at most with a finer k-mesh (15 holes, in PBEsol); by 0.03 eV on average and 0.13 at most with a cutoff of 600 eV and exact projectors (9 holes, in r²SCAN). Between our thin slabs of one compound, the distance of the substrate's own lines from each other varies by up to about 0.4 eV (0.7 in SrTiO₃). No shift of a surface species from a free molecule was checked against measurements, and such a one also has the error of the face's vacuum level. The lines are for this coverage, and include the field of the species in the other cells. In three PBEsol tests outside metals, a quarter of the coverage moved a line by 0.14 to 0.37 eV, or 14 to 27% of the species' change to the vacuum level. A line also depends on its structure: bonds 0.02 Å shorter moved one molecule's Hf 4f by 0.22 eV.", "substrate": {"about": "Its own lines are of a hole on one atom near the clean slab's middle, which is only 4 Å under its outermost atoms, moved by their initial-state shifts to the mean of that element's atoms there.", "binding_energy_eV": {"Hf 4f7/2": {"r²SCAN": 21.57, "HSE06": 21.54, "PBEsol": 21.24}, "O 1s": {"r²SCAN": 535.48, "HSE06": 535.48, "PBEsol": 535.65}}, "standard_deviation_of_those_atoms'_levels_in_r²SCAN_eV": {"Hf": 0.1, "O": 0.33}, "electronic_permittivity_in_the_slab's_middle_in_r²SCAN": 4.5, "change_of_the_vacuum_level_from_the_clean_face's_in_r²SCAN_eV": -0.38}, "lines": [{"line": "Sn 3d5/2", "atom": "Sn1", "which_is": "Sn in Sn(NMe2)4, bonded to 4 N, and to 2 O of the surface", "atoms_like_it_with_itself": 1, "bond_lengths_ang": {"N": [2.05, 2.07, 2.16, 2.21], "surface O": [2.24, 2.41]}, "height_over_the_clean_face's_outermost_heavy_atom_ang": 1.7, "binding_energy_eV": {"r²SCAN": 491.09, "HSE06": 491.2, "PBEsol": 490.89}, "shifts": [{"from": "free Sn(NMe2)4's Sn bonded to 4 N", "eV": {"r²SCAN": -0.39, "HSE06": -0.38, "PBEsol": -0.44}, "initial-state_part_in_r²SCAN_eV": 0.63, "final-state_part_in_r²SCAN_eV": -1.02}], "in_r²SCAN": {"bader_charge_without_and_with_the_hole_e": [2.26, 2.47], "species'_gain_of_bader_electrons_with_the_hole": 0.26, "correction_for_the_hole's_images_already_included_eV": 2.71}}, {"line": "N 1s", "atom": "N2", "which_is": "N in Sn(NMe2)4, bonded to 2 C and Sn, and to Hf of the surface", "atoms_like_it_with_itself": 2, "bond_lengths_ang": {"C": [1.47, 1.47], "Sn": [2.16], "surface Hf": [2.28]}, "height_over_the_clean_face's_outermost_heavy_atom_ang": 1.4, "binding_energy_eV": {"r²SCAN": 403.16, "HSE06": 403.24, "PBEsol": 403.34}, "shifts": [{"from": "free Sn(NMe2)4's N bonded to 2 C and Sn", "eV": {"r²SCAN": -0.22, "HSE06": -0.2, "PBEsol": -0.21}, "initial-state_part_in_r²SCAN_eV": 0.91, "final-state_part_in_r²SCAN_eV": -1.13}], "in_r²SCAN": {"bader_charge_without_and_with_the_hole_e": [-1.28, -1.21], "species'_gain_of_bader_electrons_with_the_hole": 0.22, "range_of_the_like_atoms'_initial-state_shifts_from_this_one_eV": [0.0, 0.34], "correction_for_the_hole's_images_already_included_eV": 2.67}}, {"line": "C 1s", "atom": "C3", "which_is": "C in Sn(NMe2)4, bonded to 3 H and N", "atoms_like_it_with_itself": 7, "bond_lengths_ang": {"H": [1.09, 1.1, 1.11], "N": [1.44]}, "height_over_the_clean_face's_outermost_heavy_atom_ang": 2.1, "binding_energy_eV": {"r²SCAN": 290.17, "HSE06": 290.19, "PBEsol": 290.15}, "shifts": [{"from": "free Sn(NMe2)4's C bonded to 3 H and N", "eV": {"r²SCAN": -0.79, "HSE06": -0.79, "PBEsol": -0.8}, "initial-state_part_in_r²SCAN_eV": 0.35, "final-state_part_in_r²SCAN_eV": -1.14}], "in_r²SCAN": {"bader_charge_without_and_with_the_hole_e": [0.45, -0.71], "species'_gain_of_bader_electrons_with_the_hole": 0.12, "range_of_the_like_atoms'_initial-state_shifts_from_this_one_eV": [-0.16, 0.26], "correction_for_the_hole's_images_already_included_eV": 2.74}}, {"line": "C 1s", "atom": "C4", "which_is": "C in Sn(NMe2)4, bonded to 3 H and N", "atoms_like_it_with_itself": 1, "bond_lengths_ang": {"H": [1.09, 1.09, 1.11], "N": [1.46]}, "height_over_the_clean_face's_outermost_heavy_atom_ang": 1.3, "binding_energy_eV": {"r²SCAN": 290.86, "HSE06": 290.9, "PBEsol": 290.78}, "shifts": [{"from": "free Sn(NMe2)4's C bonded to 3 H and N", "eV": {"r²SCAN": -0.11, "HSE06": -0.09, "PBEsol": -0.16}, "initial-state_part_in_r²SCAN_eV": 1.3, "final-state_part_in_r²SCAN_eV": -1.41}], "in_r²SCAN": {"bader_charge_without_and_with_the_hole_e": [0.35, -0.8], "species'_gain_of_bader_electrons_with_the_hole": 0.17, "correction_for_the_hole's_images_already_included_eV": 2.63}}, {"line": "N 1s", "atom": "N5", "which_is": "N in Sn(NMe2)4, bonded to 2 C and Sn", "atoms_like_it_with_itself": 2, "bond_lengths_ang": {"C": [1.44, 1.44], "Sn": [2.07]}, "height_over_the_clean_face's_outermost_heavy_atom_ang": 2.7, "binding_energy_eV": {"r²SCAN": 402.44, "HSE06": 402.47, "PBEsol": 402.61}, "shifts": [{"from": "free Sn(NMe2)4's N bonded to 2 C and Sn", "eV": {"r²SCAN": -0.94, "HSE06": -0.97, "PBEsol": -0.93}, "initial-state_part_in_r²SCAN_eV": -0.08, "final-state_part_in_r²SCAN_eV": -0.86}], "in_r²SCAN": {"bader_charge_without_and_with_the_hole_e": [-1.3, -1.21], "species'_gain_of_bader_electrons_with_the_hole": 0.16, "range_of_the_like_atoms'_initial-state_shifts_from_this_one_eV": [0.0, 0.14], "correction_for_the_hole's_images_already_included_eV": 2.81}}, {"line": "Hf 4f7/2", "atom": "Hf6", "which_is": "surface Hf bonded to 6 O, and to N of the species", "atoms_like_it_with_itself": 2, "bond_lengths_ang": {"O": [2.07, 2.08, 2.15, 2.16, 2.18, 2.34], "species N": [2.28]}, "height_over_the_clean_face's_outermost_heavy_atom_ang": -0.9, "binding_energy_eV": {"r²SCAN": 21.34, "HSE06": 21.34, "PBEsol": 21.01}, "shifts": [{"from": "the substrate's own line", "eV": {"r²SCAN": -0.22, "HSE06": -0.2, "PBEsol": -0.23}, "initial-state_part_in_r²SCAN_eV": -0.23, "final-state_part_in_r²SCAN_eV": 0.01}], "in_r²SCAN": {"bader_charge_without_and_with_the_hole_e": [2.63, 2.74], "range_of_the_like_atoms'_initial-state_shifts_from_this_one_eV": [0.0, 0.2], "correction_for_the_hole's_images_already_included_eV": 2.46}}, {"line": "O 1s", "atom": "O7", "which_is": "surface O bonded to 3 Hf, and to Sn of the species", "atoms_like_it_with_itself": 1, "bond_lengths_ang": {"Hf": [2.15, 2.31, 2.34], "species Sn": [2.41]}, "height_over_the_clean_face's_outermost_heavy_atom_ang": -0.4, "binding_energy_eV": {"r²SCAN": 535.22, "HSE06": 535.2, "PBEsol": 535.35}, "shifts": [{"from": "the substrate's own line", "eV": {"r²SCAN": -0.26, "HSE06": -0.29, "PBEsol": -0.3}, "initial-state_part_in_r²SCAN_eV": -0.1, "final-state_part_in_r²SCAN_eV": -0.16}], "in_r²SCAN": {"bader_charge_without_and_with_the_hole_e": [-1.37, -0.84], "correction_for_the_hole's_images_already_included_eV": 2.48}}, {"line": "O 1s", "atom": "O8", "which_is": "surface O bonded to 2 Hf, and to Sn of the species", "atoms_like_it_with_itself": 1, "bond_lengths_ang": {"Hf": [2.05, 2.15], "species Sn": [2.24]}, "height_over_the_clean_face's_outermost_heavy_atom_ang": 0.1, "binding_energy_eV": {"r²SCAN": 534.72, "HSE06": 534.69, "PBEsol": 534.89}, "shifts": [{"from": "the substrate's own line", "eV": {"r²SCAN": -0.77, "HSE06": -0.8, "PBEsol": -0.77}, "initial-state_part_in_r²SCAN_eV": -0.69, "final-state_part_in_r²SCAN_eV": -0.08}], "in_r²SCAN": {"bader_charge_without_and_with_the_hole_e": [-1.29, -0.8], "correction_for_the_hole's_images_already_included_eV": 2.51}}], "agreement_of_the_functionals": {"shifts_whose_sign_they_agree_on": 7, "shifts_whose_sign_they_disagree_on": 0, "other_shifts_within_0.1_eV_of_zero_in_one_or_more": 1, "their_mean_span": "0.04 eV, or 8% of the shifts' mean size"}, "clean_face's_top_atoms'_binding_energies_in_r²SCAN_eV": ["O bonded to 2 Hf, 0.0 Å deep: 534.35", "Hf bonded to 6 O, 1.4 Å deep: 21.67", "O bonded to 3 Hf, 0.5 Å deep: 535.17", "Hf bonded to 7 O, 1.4 Å deep: 21.33", "O bonded to 4 Hf, 2.2 Å deep: 535.37", "O bonded to 3 Hf, 1.0 Å deep: 535.04", "O bonded to 3 Hf, 2.5 Å deep: 535.28"], "structure": {"about": "In Å, with z along the outward normal. The atoms with lines are numbered, and the rest of the species and the slab's nearest atoms follow.", "cell_ang": [[11.87, 0.0, 0.0], [-4.945, 11.033, 0.0], [0.0, 0.0, 25.0]], "atoms": ["Sn1 0.00 0.00 0.00", "N2 -0.47 2.09 -0.28", "C3 -2.91 -0.95 0.43", "C4 1.74 -2.37 -0.42", "N5 -1.72 -0.47 1.06", "Hf6 -0.09 1.97 -2.53", "O7 -1.23 -0.02 -2.07", "O8 1.39 0.72 -1.60", "C 2.76 0.52 1.26", "N 1.40 0.10 1.49", "C 1.30 -0.72 2.68", "H 3.46 -0.34 1.23", "H 3.12 1.19 2.06", "H 2.85 1.04 0.30", "H 0.29 -1.11 2.81", "H 1.55 -0.15 3.58", "H 1.99 -1.58 2.66", "C -1.99 0.10 2.36", "H -2.71 -1.49 -0.50", "H -3.64 -0.14 0.18", "H -3.46 -1.66 1.07", "H -2.24 -0.69 3.09", "H -1.12 0.65 2.74", "H -2.84 0.79 2.34", "C -0.37 -3.06 0.32", "N 0.31 -2.11 -0.59", "H -0.08 -2.89 1.36", "H -1.45 -3.00 0.25", "H -0.06 -4.08 0.05", "H 2.03 -2.39 0.64", "H 2.36 -1.62 -0.89", "H 1.98 -3.39 -0.78", "C 0.47 2.99 0.40", "C -1.83 2.44 0.14", "H 1.49 2.77 0.10", "H 0.40 2.88 1.49", "H 0.24 4.03 0.15", "H -2.56 1.78 -0.33", "H -2.07 3.47 -0.14", "H -1.95 2.34 1.22", "Hf 2.56 0.12 -3.17", "O 1.29 3.51 -2.55", "O 0.95 1.14 -4.13", "Hf -3.10 0.36 -3.07", "O -1.86 1.92 -3.78", "O -1.17 3.84 -2.25", "Hf -0.60 -2.14 -2.75", "Hf 2.51 -3.30 -3.17", "O 1.35 -1.52 -3.13", "O 0.59 -3.89 -2.77", "O -1.84 -3.70 -2.13", "O -2.63 -1.62 -3.56", "O -4.76 -2.72 -1.68", "O -4.09 4.66 -1.69", "O 4.40 -3.71 -2.26", "O 4.41 0.05 -2.12", "O -4.22 2.16 -2.81", "Hf -5.64 5.50 -2.60", "O -5.01 -0.16 -2.59", "Hf -3.05 3.84 -3.15", "O 3.75 -1.73 -3.83", "O 3.59 2.03 -3.61", "Hf 0.05 5.34 -2.88", "Hf -3.67 -3.53 -3.11"]}, "run_times": ["the ground state of a slab in VASP, in PBEsol and then r²SCAN and then HSE06, with its answer to a field (145 atoms): 3,484 s on 16 vCPUs (Intel Xeon).", "a core hole of a slab in VASP, in PBEsol and then r²SCAN and then HSE06, 8 runs (145 atoms): 1,887 to 2,932 s each on 16 vCPUs (AMD EPYC, Intel Xeon)."]}